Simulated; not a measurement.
{"formula": "YZn2Ge2", "space_group": "Cmcm", "property": "electric field gradients and quadrupole couplings", "method": {"name": "r²SCAN", "program": "dft", "known_error": "In our tests on 74 crystals, 83 quadrupole couplings of various elements lay typically 10% from the measured ones, and within 25% four times in five, though small ones can be far off."}, "notes": ["The gradients are for atoms at rest. Vzz is the tensor's principal value of largest size. A coupling is the size of eQVzz/h, for the isotope's tabulated quadrupole moment Q (Stone, IAEA, INDC(NDS)-0833, 2021). A site's number counts its element's sites in the structure's order."], "caution": "Some of these results are doubtful; see the notes after them.", "values": {"sites": {"Y": {"Vzz_1e21_V_per_m2": 1.72, "asymmetry": 0.02}, "Zn1": {"Vzz_1e21_V_per_m2": -1.5, "asymmetry": 0.64, "Vzz_axis": "along c", "isotope": "67Zn", "quadrupole_coupling_size_MHz": 4.42, "highest_NQR_line_MHz": 1.24}, "Zn2": {"Vzz_1e21_V_per_m2": 1.67, "asymmetry": 0.37, "Vzz_axis": "along c", "isotope": "67Zn", "quadrupole_coupling_size_MHz": 4.94, "highest_NQR_line_MHz": 1.44}, "Ge1": {"Vzz_1e21_V_per_m2": 12.9, "asymmetry": 0.01, "isotope": "73Ge", "quadrupole_coupling_size_MHz": 61.3, "highest_NQR_line_MHz": 10.2}, "Ge2": {"Vzz_1e21_V_per_m2": -16.4, "asymmetry": 0.03, "isotope": "73Ge", "quadrupole_coupling_size_MHz": 77.6, "highest_NQR_line_MHz": 12.9}}}, "structure": {"cell": {"a": 3.975, "b": 23.236, "c": 3.976}, "sites": [["Y", "4c", 0, 0.1495, 0.25], ["Zn", "4c", 0, 0.5398, 0.25], ["Zn", "4c", 0, 0.9622, 0.25], ["Ge", "4c", 0, 0.3893, 0.25], ["Ge", "4c", 0, 0.7505, 0.25]], "relaxed_in": "r²SCAN", "starting_structure": "a calculated one from the Alexandria database"}, "ground_state": {"method": "r²SCAN", "program": "dft", "energy_above_hull_meV_per_atom": 82, "magnetic_order": "none"}, "notes_on_the_results": {"notes": ["At Y, Ge1 and Ge2, a coarser mesh of k-points may change the gradient by up to a quarter, or by 0.04 × 10²¹ V/m² where it is small."]}, "run_times": {"this_property": ["r²SCAN single point with electric field gradients, 2 runs (10 atoms): 34 s (1,404 k-points) and 44 s (2,520 k-points) on 16 vCPUs (Intel Xeon)."]}}